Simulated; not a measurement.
{"formula": "RbMoF4", "space_group": "P2_1/c", "property": "Bader charges", "method": {"name": "r²SCAN+U (U = 2.7 eV on Mo), with Bader's analysis of the density", "program": "our DFT code", "known_error": "In our tests on over 100 crystals, our DFT code's and VASP's mean charges of an element differed by 0.01 e in the median, and by about 0.3 e at most, in perchlorates, where our DFT code's match a calculation with all the electrons."}, "notes": ["A Bader charge is not an oxidation state: in a salt it's usually smaller, and in an alloy it also counts how the atoms share the space.", "Our own script averages the atoms' charges, and gives any maximum of the density on a bond between two like atoms of a non-metal or metalloid to those atoms.", "The remaining notes are on the crystal's structure and ground state.", "The gap in r²SCAN+U may be too narrow, but a U on Mo or W can also open a gap in a crystal that is really a metal.", "r²SCAN+U can choose the wrong magnetic order, or give one to a crystal that really has none."], "structure": {"cell": {"a": 6.652, "b": 5.683, "c": 5.264, "beta": 87.56}, "sites": [["Rb", "2a", 0, 0, 0], ["Mo", "2d", 0.5, 0, 0.5], ["F", "4e", 0.2035, 0.077, 0.4802], ["F", "4e", 0.4244, 0.6779, 0.3368]], "relaxed_in": "r²SCAN+U (U = 2.7 eV on Mo)", "starting_structure": "a calculated one from the Alexandria database"}, "values": {"mean_charges_e": {"Rb": 0.92, "Mo": 2.18, "F": -0.78}, "mean_basin_volumes_Å3": {"Rb": 26.0, "Mo": 13.1, "F": 15.1}}, "ground_state": {"method": "r²SCAN+U", "program": "our DFT code", "energy_above_hull_meV_per_atom": 1, "magnetic_order": "antiferromagnetic"}, "run_times": {"this_property": ["Our DFT code, r²SCAN+U single point with Bader charges (12 atoms, 200 k-points, spin-polarised): 29 s on 16 vCPUs (Intel Xeon)."]}}